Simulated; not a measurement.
{"formula": "BaMo3Se3", "space_group": "P6_3/m", "property": "Raman spectrum", "method": {"name": "harmonic modes at Γ, from force constants by perturbation theory in r²SCAN", "program": "The DFT code, with our own scripts for the modes and their symmetries", "known_error": "In our tests on 8 metals, half of 23 measured Raman lines were met within 2.1%, but three were 13 to 15% off."}, "notes": ["Only a few kinds of bond are examined in naming a mode's motion, so it may also stretch others.", "The lines' areas aren't calculated.", "The k-points can move a metal's low modes far: in our tests a denser mesh raised one by half in one metal, and made a large imaginary one real in another."], "caution": "Some of these results are doubtful; see the notes after them.", "values": {"lines_allowed_by_symmetry": 11, "strongest_line_cm-1": null, "strongest_line_percent_of_area": null, "strongest_line_efficiency_1e-9_per_cm_per_sr": null, "total_efficiency_1e-9_per_cm_per_sr": null, "lines": [{"frequency_cm-1": 59, "symmetry": "Ag", "kinetic_energy_and_motion": "Se 72%, Mo 28%"}, {"frequency_cm-1": 72, "symmetry": "E2g", "kinetic_energy_and_motion": "Ba 97%"}, {"frequency_cm-1": 116, "symmetry": "E1g", "kinetic_energy_and_motion": "Se 83%, Mo 17%"}, {"frequency_cm-1": 127, "symmetry": "E2g", "kinetic_energy_and_motion": "Se 94%"}, {"frequency_cm-1": 138, "symmetry": "E2g", "kinetic_energy_and_motion": "Se 76%, Mo 23%"}, {"frequency_cm-1": 180, "symmetry": "Ag", "kinetic_energy_and_motion": "Mo 67%, Se 33%; stretches Mo–Se"}, {"frequency_cm-1": 192, "symmetry": "Ag", "kinetic_energy_and_motion": "Se 94%; stretches Mo–Se"}, {"frequency_cm-1": 213, "symmetry": "E1g", "kinetic_energy_and_motion": "Mo 83%, Se 17%; stretches Mo–Se"}, {"frequency_cm-1": 217, "symmetry": "E2g", "kinetic_energy_and_motion": "Mo 86%"}, {"frequency_cm-1": 269, "symmetry": "E2g", "kinetic_energy_and_motion": "Mo 86%; stretches Mo–Se"}, {"frequency_cm-1": 277, "symmetry": "Ag", "kinetic_energy_and_motion": "Mo 99%"}], "optical_modes_by_where_symmetry_allows_them": {"Raman": "4Ag + 2E1g + 5E2g", "infrared": "2Au + 4E1u", "neither Raman nor infrared": "3Bg + 4Bu + 2E2u"}}, "structure": {"cell": {"a": 9.037, "c": 4.498}, "sites": [["Ba", "2c", "1/3", "2/3", 0.25], ["Mo", "6h", 0.0351, 0.183, 0.25], ["Se", "6h", 0.3724, 0.3009, 0.25]], "relaxed_in": "r²SCAN", "starting_structure": "a calculated one from the Materials Project"}, "ground_state": {"method": "r²SCAN", "program": "dft", "energy_above_hull_meV_per_atom": 61, "magnetic_order": "none"}, "notes_on_the_results": {"notes": ["In r²SCAN the crystal has no gap, so any laser would be in resonance.", "A separate calculation of its harmonic spectrum, by frozen waves, found no imaginary mode at its own wavevectors."]}, "run_times": {"this_property": ["r²SCAN DFPT Γ-point phonons with their ground state (14 atoms, 396 k-points): 27 min on 16 vCPUs (AMD EPYC)."]}}